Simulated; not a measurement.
{"formula": "MgGeTe2", "space_group": "R-3m", "property": "point defect", "of": {"defect": "V on Mg's site"}, "method": {"name": "r²SCAN+rVV10 supercell at one k-point, searched from several starting structures in PBEsol, corrected for its size, and set against HSE06's band edges", "program": "VASP 6.6.1, with our DFT code for the band edges and the permittivity, and pydefect 0.10.1 for the correction", "known_error": "Twenty-nine levels of Ti to Cu, nearly all in tetrahedral semiconductors, were 0.2 eV from measured ones on average, but both in gaps of over 3.5 eV were 0.8 too high; formation energies were 0.5 eV off for Schottky and Frenkel pairs, nearly all in halides, and a like calculation of neutral oxygen vacancies was 0.8 eV off."}, "notes": ["Charges from +3 to −1 were calculated, in a supercell of 48 atoms whose images lie 11.1 Å apart. There, at one mean-value k-point, away from Γ, VASP relaxed 27 defect structures with PBEsol, and then, with r²SCAN+rVV10, the best at each charge that the defect held. A relaxation stops, often at its first step in the second functional, once it is predicted to gain under 4 meV more in the first or 8 meV in the second, and that gain is counted. One that runs out of steps may have up to 50 meV left. The size correction (after Kumagai and Oba) uses a static permittivity of 61 to over 200 by axis.", "Where V has a partly filled d or f shell, its levels are less sure, since r²SCAN misplaces such a shell."], "caution": "Some of these results are doubtful; see the notes after them.", "structure": {"cell": {"a": 4.226, "c": 20.531}, "sites": [["Mg", "3a", 0, 0, 0], ["Ge", "3b", 0, 0, 0.5], ["Te", "6c", 0, 0, 0.2508]], "relaxed_in": "r²SCAN+rVV10", "starting_structure": "a calculated one from the Alexandria database"}, "values": {"host_band_gap_eV": 0.63, "stable_charges": [1, 0], "transition_levels": [{"charges": "+1/0", "above_valence_band_eV": 0.18, "below_conduction_band_eV": 0.45}], "formation_energy_with_fermi_level_at_valence_band_top_eV": {"+3": 0.65, "+2": 0.37, "+1": 0.18, "0": 0.37}, "formation_energy_with_fermi_level_in_mid_gap_eV": 0.37, "growth_for_these_energies": {"favours_the_defect": "most", "chemical_potentials_from_elements_at_0_K_eV": {"V": -1.36, "Mg": -1.92}, "in_equilibrium_with": ["the phases into which the crystal would decompose, in its place", "elemental Ge", "solid GeTe from Alexandria", "solid MgTe from the Materials Project", "solid VTe₂ (structure by analogy)"]}, "unpaired_electrons": {"+1": 2, "0": 3}, "capture_of_a_carrier": {"charge_before": 1, "captures": "electron", "zero_phonon_line_eV": 0.45, "relaxation_energy_eV": 0.13, "mean_phonon_energy_meV": null, "huang_rhys_factor": null, "classical_barrier_to_nonradiative_capture_eV": null, "emission_peak_if_radiative_eV": 0.32, "emission_width_at_300_K_eV": 0.19}}, "ground_state": {"method": "r²SCAN+rVV10", "program": "our DFT code", "energy_above_hull_meV_per_atom": 80, "magnetic_order": "none"}, "notes_on_the_results": {"notes": ["Aligned by the mean electrostatic potential, HSE06's valence-band top lies 0.19 eV below r²SCAN+rVV10's, and its conduction-band bottom 0.02 eV above r²SCAN+rVV10's, whose gap is 0.42 eV with the supercell's settings. These values leave out spin–orbit coupling, which narrows the ground state's gap by 0.07 eV. Unless it is said below, a deep level stays put while those edges move, so its depth changes by that edge's shift.", "At a charge of +1, with two unpaired electrons and 82% of the atoms' spin on one V, it has 6 Te at 2.84 to 2.87 Å, where Mg had 6 Te at 2.97 Å. At a charge of 0, with three unpaired electrons and 94% of the atoms' spin on one V, it has 6 Te at 2.90 Å, where Mg had 6 Te at 2.97 Å.", "These energies put the crystal 80 meV per atom above its competing phases of other formulas, so it is taken as level with them, which narrows the chemical potentials' range or fixes them.", "At a charge of +1 the defect can capture an electron from the conduction-band bottom, which frees 0.45 eV. The atoms then move, by 1.6 amu^½ Å in mass-weighted distance, and give 0.13 eV to phonons, so the emission peaks at 0.32 eV. Of that relaxation, 0.09 eV is the correction for the cell's size, mostly for the ions' polarisation beyond it. The motion and its forces are only those within the cell. They relax too little within the cell for the phonons' energy to be told from noise, but by a classical estimate the band is 0.19 eV wide at half its height at 300 K. As it came, that energy is 14 meV, for a Huang–Rhys factor of 8.7, which is only for information. The two states' parabolas cross 0.20 eV up, which is the classical barrier to capture without light. Any error in HSE06's gap passes into these energies. This isn't the light of a transition within V's own d or f shells, which wasn't calculated. With so little relaxation the barrier can't be told from noise either. In our tests in GaN, this method's emission peaks were 0.15 to 0.9 eV too low.", "No growth is in equilibrium with so unstable a crystal. Its own atoms' chemical potentials are on average 0.08 eV higher than those that are used, and one element's may be many times that, which would shift the formation energies, but not the levels.", "At a charge of +3 and +2, where it isn't stable, the last carriers may be the band's own, which only so small a cell holds near the defect. The level (+1/0) lies inside r²SCAN's own valence band, and would leave the gap if it moved with that edge to HSE06's. Only the nearest neighbours are listed, so longer bonds may be left out.", "The remaining notes are on the crystal's structure and ground state.", "In r²SCAN+rVV10, a gap as narrow as this crystal's is often half the real one, or less."]}, "run_times": {"this_property": ["Our DFT code, r²SCAN single point, 2 runs (4 atoms): 5 s (108 k-points) and 5 s (392 k-points) on 4 vCPUs (AMD EPYC).", "Our DFT code, r²SCAN single point with band energies, 5 runs (4 atoms): from 5 s (242 k-points, bands at 19 k-points) to 9 s (242 k-points, bands at 150 k-points) on 4 vCPUs, summing to 33 s.", "Our DFT code, HSE06 single point with band energies (4 atoms, 196 k-points, bands at 7 k-points): 70 s on 16 vCPUs (Intel Xeon).", "Our DFT code, r²SCAN DFPT Γ-point phonons, permittivity and Born charges with their ground state (4 atoms, 196 k-points, 784-point k-mesh for the density and further k-points of its own for the field's response): 92 s on 4 vCPUs (Intel Xeon).", "Our DFT code, r²SCAN DFPT Γ-point phonons with their ground state (4 atoms, 500 k-points): 17 s on 16 vCPUs (Intel Xeon).", "pydefect, finite-size charge corrections, 29 runs: 2 to 3 s each on 4 vCPUs (AMD EPYC), summing to 71 s.", "Its runs, timed or not, include those on the perfect crystal, and any on an element, but not those behind its hull of competing phases."]}}